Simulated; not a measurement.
{"formula": "Ca2Ni3Ir", "space_group": "R-3m", "property": "magnetic moments under pressure", "method": {"name": "r²SCAN, from cells of slightly less and more volume with the shape and atoms relaxed, at 0 K", "program": "dft", "known_error": "In our tests of r²SCAN on three strongly magnetic metals, the net moment's fall with pressure was within 12% of the measured one in two of them, but three times too small in YFe₂, and in 29 crystals whose d ln m/d ln V was 1 or more, another meta-GGA found no magnetic order in half, and typically differed by a factor of two in the rest."}, "notes": ["The values leave out spin–orbit coupling."], "caution": "The crystal's structure or ground state is in some doubt; see the notes after the results.", "values": {"log_moment_slope_with_log_volume": 7.73, "hydrostatic_bulk_modulus_GPa": 121}, "structure": {"cell": {"a": 5.077, "c": 12.621}, "sites": [["Ca", "6c", 0, 0, 0.3746], ["Ni", "9d", 0.5, 0, 0.5], ["Ir", "3a", 0, 0, 0]], "relaxed_in": "r²SCAN", "starting_structure": "a calculated one from the Alexandria database"}, "ground_state": {"method": "r²SCAN", "program": "dft", "energy_above_hull_meV_per_atom": 0, "magnetic_order": "ferromagnetic", "kind_of_order_is_decided_in_this_method": false}, "notes_on_the_results": {"notes": ["With 2% less and more volume (steps of 0.02 in ln V), and the shape and atoms relaxed, in the same magnetic order, the pressure changes by +2.53 and −2.31 GPa, which is a bulk modulus of 121 GPa. Each 1% of volume changes a by 0.37% and c by 0.25%.", "The integral of the spin density's size, which is 0.08 μB per atom, changes by −14.40% when squeezed and by +16.54% when stretched, so d ln m/d ln V is 7.73. The net moment changes by −0.041 and +0.048 μB per formula unit.", "The remaining notes are on the crystal's structure and ground state.", "The magnetic order is undecided, since the lowest states are too close to rank with confidence. DFT often gives a metal weak moments that the real one lacks, so this one's may not be real."]}, "run_times": {"this_property": ["r²SCAN relaxation in a fixed cell, 5 runs (6 atoms, 1,024 k-points, spin-polarised): from 7 s (1 step) to 45 s (3 steps) on 16 vCPUs, summing to 2.1 min."]}}